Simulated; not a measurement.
{"formula": "AlSnSbO6", "space_group": "P-31c", "property": "point defect", "of": {"defect": "Sn on Sb's site"}, "method": {"name": "HSE06 supercell at one k-point, with the atoms held where r²SCAN left them after a search in PBEsol, and corrected for its size", "program": "VASP 6.6.1, with our DFT code for the band gap and the permittivities, and pydefect 0.10.1 for the correction", "known_error": "This sort of defect wasn't checked systematically, but donors' levels deeper than 0.1 eV were 0.3 eV from measured ones on average, and anion vacancies' 0.5 eV; it binds localised holes less deeply than our study in r²SCAN, by up to 2 eV in the widest gaps."}, "notes": ["Charges from +1 to −1 were calculated, in a supercell of 72 atoms whose images lie 10.0 Å apart. There, at one mean-value k-point, away from Γ, VASP relaxed eleven defect structures with PBEsol, and then, with r²SCAN, the best at each charge that the defect held. A relaxation stops, often at its first step in the second functional, once it is predicted to gain under 4 meV more in the first or 8 meV in the second, and that gain is counted. One that runs out of steps may have up to 50 meV left. The size correction (after Kumagai and Oba) uses a static permittivity of 10.7 to 12.3 by axis.", "VASP then ran HSE06 on four of the defect's structures and on the perfect cell, with the atoms held. Those are the states that were stable in r²SCAN or might become so, and the hybrid hasn't tested any other charge. The valence-band top is the perfect cell's highest level, moved by r²SCAN's step from its k-point to the true top, and the gap of 3.6 eV is HSE06's by our DFT code. These values leave out spin–orbit coupling, which hardly changes the ground state's gap.", "This Sn has no valence electron left to give once the defect's charge is −1, so at +1 the further holes are on the host's atoms. Only the nearest neighbours are listed, so longer bonds may be left out.", "The remaining notes are on the crystal's structure and ground state.", "The gap in r²SCAN is typically 20 to 30% too narrow, by our tests."], "caution": "Some of these results are doubtful; see the notes after them.", "structure": {"cell": {"a": 4.997, "c": 8.867}, "sites": [["Al", "2c", "1/3", "2/3", 0.25], ["Sn", "2b", 0, 0, 0], ["Sb", "2d", "2/3", "1/3", 0.25], ["O", "12i", 0.0113, 0.3521, 0.1323]], "relaxed_in": "r²SCAN", "starting_structure": "a calculated one from the Alexandria database"}, "values": {"host_band_gap_eV": 3.56, "stable_charges": [1, 0, -1], "further_charges_may_be_stable": true, "transition_levels": [{"charges": "+1/0", "above_valence_band_eV": 0.06, "below_conduction_band_eV": 3.5}, {"charges": "0/-1", "above_valence_band_eV": 0.93, "below_conduction_band_eV": 2.63}]}, "ground_state": {"method": "r²SCAN", "program": "our DFT code", "energy_above_hull_meV_per_atom": 42, "magnetic_order": "none"}, "notes_on_the_results": {"notes": ["As the Fermi level rises through the gap, the defect's charge goes from +1 to 0, then −1. (+1/0) lies 0.06 eV above the valence-band top and 3.50 eV below the conduction-band bottom. (0/−1) lies 0.93 eV above the valence-band top and 2.63 eV below the conduction-band bottom.", "Counting from the valence-band top, the study from r²SCAN's energies, in the same gap, has (0/−1) at 1.38 eV. That study's energy at a charge of 0 isn't plain r²SCAN's, whose self-interaction tends to spread a carrier. The trapped hole's energy is taken from its orbital, as calculated in the same structure without that carrier.", "At a charge of −1, it has 6 O at 2.03 Å, where Sb had 6 O at 1.98 Å. At a charge of 0, with one unpaired electron and 69% of the atoms' spin on one O, it has 6 O at 2.00 to 2.15 Å, where Sb had 6 O at 1.98 Å. At a charge of +1, it has 6 O at 1.96 to 2.11 Å, where Sb had 6 O at 1.98 Å, and lies 0.3 Å off the site, and two O have formed a bond of 1.54 Å.", "With self-interaction taken out, the study in r²SCAN traps a hole 1.38 eV from the valence-band top, at a charge of 0. Methods can differ by half an eV or more on such a carrier, even on one structure.", "No starting structure put a second hole into the first one's distortion, so a state with two may lie lower than any here, which would deepen its level or add one.", "The level (+1/0) lies so near the valence-band top that the charge +1 may not be stable. In the study in r²SCAN, the last hole at a charge of +1 is bound hardly more deeply, if at all, than one that traps itself in the perfect crystal, which gains 0.66 eV with its self-interaction avoided. So it may belong or pass to the host, and that charge may not be stable. HSE06 often makes so wide a gap too narrow, by a few tenths of an eV or, in the widest, by over 2 eV, so levels may lie further from one edge or both than is given, and one just inside the true gap may be missed."]}, "run_times": {"this_property": ["Our DFT code, r²SCAN single point (18 atoms, 75 k-points): 11 s on 4 vCPUs (Intel Xeon).", "Our DFT code, HSE06 single point with band energies (18 atoms, 75 k-points, bands at 1 k-point): 76 s on 16 vCPUs (Intel Xeon).", "Our DFT code, r²SCAN single point with band energies (18 atoms, 144 k-points, bands at 4 k-points): 13 s on 4 vCPUs (Intel Xeon).", "Our DFT code, r²SCAN DFPT Γ-point phonons, permittivity and Born charges with their ground state (18 atoms, 75 k-points, further k-points of its own for the field's response): 55 s on 16 vCPUs (Intel Xeon).", "pydefect, finite-size charge corrections, 17 runs: 2 to 4 s each on 4 vCPUs, summing to 43 s.", "Its runs, timed or not, include those on the perfect crystal, and the semilocal search for the defect's structures."]}}